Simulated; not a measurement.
{"formula": "Sc2AuGa3", "space_group": "Pmm2", "property": "electric field gradients and quadrupole couplings", "method": {"name": "r²SCAN", "program": "dft", "known_error": "In our tests on 74 crystals, none a known magnet or with a U, 83 quadrupole couplings lay typically 10% from the measured ones, but small ones can be far off, and in four salts with nearly degenerate d orbitals Fe's Mössbauer splittings were mostly 1.6 to 3 times too large."}, "notes": ["The gradients are for atoms at rest. Vzz is the tensor's principal value of largest size. A coupling is the size of eQVzz/h, for the isotope's tabulated quadrupole moment Q (Stone, IAEA, INDC(NDS)-0833, 2021). A site's number counts its element's sites in the structure's order. The gradients are calculated with harder PAW data than usual, which can change the gradients at elements other than Au by about a tenth.", "Spin–orbit coupling is left out, which can move the gradients at and beside Au. In our tests it moved some heavy elements' by next to nothing, and Bi's in Bi₂Se₃ by over half."], "caution": "Some of these results are doubtful; see the notes after them.", "structure": {"cell": {"a": 3.271, "b": 4.373, "c": 7.523}, "sites": [["Sc", "1a", 0, 0, 0], ["Sc", "1b", 0, 0.5, 0.4927], ["Au", "1c", 0.5, 0, 0.6634], ["Ga", "1c", 0.5, 0, 0.3269], ["Ga", "1d", 0.5, 0.5, 0.163], ["Ga", "1d", 0.5, 0.5, 0.8323]], "relaxed_in": "r²SCAN", "starting_structure": "a guess, made by putting other elements into another crystal's structure, and relaxing or resizing it with learned potentials"}, "values": {"sites": {"Sc1": {"Vzz_1e21_V_per_m2": -1.96, "asymmetry": 0.76, "isotope": "45Sc", "quadrupole_coupling_size_MHz": 10.4, "highest_NQR_line_MHz": 2.1}, "Sc2": {"Vzz_1e21_V_per_m2": -2.06, "asymmetry": 0.47, "isotope": "45Sc", "quadrupole_coupling_size_MHz": 11.0, "highest_NQR_line_MHz": 2.3}, "Ga1": {"Vzz_1e21_V_per_m2": -5.43, "asymmetry": 0.89, "isotope": "69Ga", "quadrupole_coupling_size_MHz": 22.5, "highest_NQR_line_MHz": 12.6}, "Ga2": {"Vzz_1e21_V_per_m2": 5.7, "asymmetry": 0.62, "isotope": "69Ga", "quadrupole_coupling_size_MHz": 23.6, "highest_NQR_line_MHz": 12.5}, "Ga3": {"Vzz_1e21_V_per_m2": 8.65, "asymmetry": 0.62, "isotope": "69Ga", "quadrupole_coupling_size_MHz": 35.8, "highest_NQR_line_MHz": 19.0}}}, "ground_state": {"method": "r²SCAN", "program": "dft", "energy_above_hull_meV_per_atom": 32, "magnetic_order": "ferromagnetic", "kind_of_order_is_decided_in_this_method": false}, "notes_on_the_results": {"notes": ["The run for the nuclei lost most of the crystal's weak moments, so its values aren't those of the magnetic state.", "By Löwdin's projections, Au's d orbitals hold 9.56 electrons, and dxy + dx²−y² − (dxz + dyz)/2 − dz² is −0.09, with z along the axis of Vzz. These counts move charge from anions to cations, so they compare only between sites with like neighbours, and to about 0.03 electron. A positive imbalance makes Vzz more positive, but uneven p orbitals, which aren't counted, often outweigh it.", "At Sc1, Sc2, Ga1, Ga2 and Ga3, a coarser mesh of k-points may change the gradient by up to a quarter, or by 0.04 × 10²¹ V/m² where it is small.", "Where the asymmetry is near 1, Vzz's sign and axis say little.", "The remaining notes are on the crystal's structure and ground state.", "The crystal lies 32 meV per atom above another structure of this formula, one built by analogy with a form of Lu₂CuGa₃, in space group P3m1.", "DFT often gives a metal weak moments that the real one lacks, so this one's may not be real."]}, "run_times": {"this_property": ["r²SCAN single point with electric field gradients, 2 runs (6 atoms, spin-polarised, 800 eV cutoff): 3.7 min (1,716 k-points) and 6.3 min (3,724 k-points) on 16 vCPUs (AMD EPYC).", "r²SCAN single point (6 atoms, 840 k-points, spin-polarised): 2.7 min on 4 vCPUs (AMD EPYC).", "Together these used 2.9 vCPU-hours."]}}